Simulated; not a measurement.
{"formula": "MgVO3", "space_group": "Cmcm", "property": "infrared spectrum", "method": {"name": "r²SCAN+U (U = 1 eV on V), from the harmonic vibrations at Γ and the Born charges, with those charges from Berry phases, and with the electronic permittivity in HSE06", "program": "dft", "known_error": "In our tests of r²SCAN on 200 measured infrared and Raman lines of 41 crystals, half of the frequencies were within 1.6% and nine in ten within 7%, soft ones worst, but no intensity was compared with a measurement; none of those tests was on a magnet."}, "notes": ["In our tests HSE06's electronic permittivity was 5% below the measured one in MnO, and 7 to 25% below PBEsol+U's in four oxides.", "By symmetry, the optical modes are 4Ag + 5B1g + 2B2g + 4B3g, seen in Raman spectra alone; 4B1u + 4B2u + 3B3u, seen in infrared spectra alone; and Au, seen in neither.", "Only a few kinds of bond are examined in naming a mode's motion, so it may also stretch others.", "The magnetic order has less symmetry than the atoms, and the modes are averaged over its domains, so any splitting that it causes is left out.", "The lines are at their harmonic, transverse frequencies. Stability away from Γ wasn't calculated. Intensities are areas, averaged over directions and for a mole of the formula as it's written. A relative one has the largest as 100, and is null where symmetry forbids the line. Brackets give the direction of the field that is absorbed. Only the main shares of the kinetic energy are given.", "The remaining notes are on the crystal's structure and ground state.", "r²SCAN+U can choose the wrong magnetic order, or give one to a crystal that really has none.", "A U can give moments to a compound with one d electron that really has none, as it does the metal SrVO₃, and VO₂, whose ions really pair."], "caution": "Some of these results are doubtful; see the notes after them.", "structure": {"cell": {"a": 5.258, "b": 10.106, "c": 5.228}, "sites": [["Mg", "4c", 0, 0.0744, 0.25], ["V", "4c", 0, 0.4294, 0.25], ["O", "4c", 0, 0.2662, 0.25], ["O", "8e", 0.2623, 0, 0]], "relaxed_in": "r²SCAN+U (U = 1 eV on V)", "starting_structure": "a calculated one from the Materials Project"}, "values": {"infrared_active_lines": 11, "strongest_line_cm-1": 527, "its_intensity_km_per_mol": 1212, "total_intensity_km_per_mol": 3437, "highest_polar_longitudinal_frequency_cm-1": 1084, "lines": [{"frequency_cm-1": 93, "symmetry": "B1g", "relative_intensity": null, "raman_active": true, "kinetic_energy": "O 84%"}, {"frequency_cm-1": 160, "symmetry": "B1u (∥ c)", "relative_intensity": 2, "raman_active": false, "kinetic_energy": "O 83%, Mg 17%"}, {"frequency_cm-1": 194, "symmetry": "B3g", "relative_intensity": null, "raman_active": true, "kinetic_energy": "O 93%"}, {"frequency_cm-1": 198, "symmetry": "B3u (∥ a)", "relative_intensity": 2, "raman_active": false, "kinetic_energy": "O 92%"}, {"frequency_cm-1": 242, "symmetry": "Ag", "relative_intensity": null, "raman_active": true, "kinetic_energy": "V 48%, Mg 33%, O 19%"}, {"frequency_cm-1": 273, "symmetry": "B2g", "relative_intensity": null, "raman_active": true, "kinetic_energy": "O 100%"}, {"frequency_cm-1": 279, "symmetry": "B1u (∥ c)", "relative_intensity": 0, "raman_active": false, "kinetic_energy": "O 44%, V 28%, Mg 27%"}, {"frequency_cm-1": 302, "symmetry": "B1g", "relative_intensity": null, "raman_active": true, "kinetic_energy": "Mg 70%, O 30%"}, {"frequency_cm-1": 327, "symmetry": "B3g", "relative_intensity": null, "raman_active": true, "kinetic_energy": "Mg 71%, V 23%"}, {"frequency_cm-1": 334, "symmetry": "B1g", "relative_intensity": null, "raman_active": true, "kinetic_energy": "V 71%, O 24%"}, {"frequency_cm-1": 351, "symmetry": "B1u (∥ c)", "relative_intensity": 0, "raman_active": false, "kinetic_energy": "O 66%, Mg 29%"}, {"frequency_cm-1": 370, "symmetry": "B1g", "relative_intensity": null, "raman_active": true, "kinetic_energy": "O 70%, Mg 19%"}, {"frequency_cm-1": 409, "symmetry": "B2u (∥ b)", "relative_intensity": 13, "raman_active": false, "kinetic_energy": "Mg 75%, V 18%"}, {"frequency_cm-1": 410, "symmetry": "B3u (∥ a)", "relative_intensity": 29, "raman_active": false, "kinetic_energy": "Mg 75%"}, {"frequency_cm-1": 414, "symmetry": "Au", "relative_intensity": null, "raman_active": false, "kinetic_energy": "O 100%", "motion": "stretches V–O"}, {"frequency_cm-1": 440, "symmetry": "Ag", "relative_intensity": null, "raman_active": true, "kinetic_energy": "Mg 67%, V 26%"}, {"frequency_cm-1": 456, "symmetry": "B2g", "relative_intensity": null, "raman_active": true, "kinetic_energy": "O 100%", "motion": "stretches V–O"}, {"frequency_cm-1": 474, "symmetry": "B3g", "relative_intensity": null, "raman_active": true, "kinetic_energy": "V 55%, Mg 29%, O 15%"}, {"frequency_cm-1": 481, "symmetry": "B2u (∥ b)", "relative_intensity": 9, "raman_active": false, "kinetic_energy": "O 81%, V 16%"}, {"frequency_cm-1": 527, "symmetry": "B1u (∥ c)", "relative_intensity": 100, "raman_active": false, "kinetic_energy": "O 68%, V 26%", "motion": "stretches V–O"}, {"frequency_cm-1": 591, "symmetry": "B3u (∥ a)", "relative_intensity": 42, "raman_active": false, "kinetic_energy": "O 56%, V 44%", "motion": "stretches V–O"}, {"frequency_cm-1": 610, "symmetry": "B1g", "relative_intensity": null, "raman_active": true, "kinetic_energy": "O 92%", "motion": "stretches V–O"}, {"frequency_cm-1": 643, "symmetry": "B3g", "relative_intensity": null, "raman_active": true, "kinetic_energy": "O 85%", "motion": "stretches V–O"}, {"frequency_cm-1": 679, "symmetry": "Ag", "relative_intensity": null, "raman_active": true, "kinetic_energy": "O 95%", "motion": "stretches V–O"}, {"frequency_cm-1": 703, "symmetry": "B2u (∥ b)", "relative_intensity": 4, "raman_active": false, "kinetic_energy": "O 93%", "motion": "stretches V–O"}, {"frequency_cm-1": 960, "symmetry": "B2u (∥ b)", "relative_intensity": 81, "raman_active": false, "kinetic_energy": "O 80%, V 20%", "motion": "stretches V–O"}, {"frequency_cm-1": 993, "symmetry": "Ag", "relative_intensity": null, "raman_active": true, "kinetic_energy": "O 79%, V 21%", "motion": "stretches V–O"}]}, "ground_state": {"method": "r²SCAN+U", "program": "dft", "energy_above_hull_meV_per_atom": 0, "magnetic_order": "antiferromagnetic", "kind_of_order_is_decided_in_this_method": false}, "notes_on_the_results": {"notes": ["The second strongest line, at 960 cm⁻¹, is 81% as strong as the strongest, so a small error could make them change places.", "The Born charges, as means over directions and each element's atoms, are 2.26 for Mg, 3.09 for V and −1.78 for O. A line's dipole needn't follow from the mean Born charges, since their principal values run from 2.18 to 3.78 for V and from −3.48 to −0.74 for O.", "The remaining notes are on the crystal's structure and ground state.", "The magnetic order is undecided, since the lowest states are too close to rank with confidence.", "The gap depends on the order: in r²SCAN+U and on the same k-points, another state, with a net moment of 1.0 μB per formula unit, has a gap that is 0.14 eV narrower."]}, "run_times": {"this_property": ["r²SCAN+U finite-difference Γ-point phonons with their ground state (20 atoms, 60 k-points, spin-polarised): 20 min on 16 vCPUs (AMD EPYC).", "r²SCAN+U single point with Berry-phase polarisation, 19 runs (20 atoms, 90 k-points, spin-polarised): 78 s to 2.3 min each on 16 vCPUs (AMD EPYC), summing to 33 min.", "HSE06 single point (20 atoms, 18 k-points, spin-polarised): 1.7 min on 16 vCPUs (AMD EPYC).", "HSE06 DFPT permittivity and Born charges with their ground state (20 atoms, 18 k-points, spin-polarised): 13 min on 32 vCPUs (AMD EPYC).", "Together these used 21 vCPU-hours."]}}